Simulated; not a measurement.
{"formula": "Be2PN3", "space_group": "Cmc2_1", "property": "point defect", "of": {"defect": "Cu on Be's site"}, "method": {"name": "r²SCAN supercell at one k-point, searched from several starting structures in PBEsol, corrected for its size, and set against HSE06's band edges", "program": "VASP 6.6.1, with our DFT code for the band edges and the permittivity, and pydefect 0.10.1 for the correction", "known_error": "Twenty-four acceptors' levels were 0.26 eV from measured ones on average, and mostly too deep; formation energies were 0.5 eV off for Schottky and Frenkel pairs, nearly all in halides, and a like calculation of neutral oxygen vacancies was 0.8 eV off."}, "notes": ["Charges from +3 to −3 were calculated, in a supercell of 96 atoms whose images lie 9.7 Å apart. There, at one mean-value k-point, away from Γ, VASP relaxed 22 defect structures with PBEsol, and then, with r²SCAN, the best at each charge that the defect held. A relaxation stops, often at its first step in the second functional, once it is predicted to gain under 4 meV more in the first or 8 meV in the second, and that gain is counted. One that runs out of steps may have up to 50 meV left. The size correction (after Kumagai and Oba) uses a static permittivity of 8.3 to 9.4 by axis.", "The remaining notes are on the crystal's structure and ground state.", "The gap in r²SCAN is typically 20 to 30% too narrow, by our tests."], "caution": "Some of these results are doubtful; see the notes after them.", "values": {"host_band_gap_eV": 6.33, "stable_charges": [2, 1, 0, -1], "transition_levels": [{"charges": "+2/+1", "above_valence_band_eV": 0.12, "below_conduction_band_eV": 6.21}, {"charges": "+1/0", "above_valence_band_eV": 1.21, "below_conduction_band_eV": 5.12}, {"charges": "0/-1", "above_valence_band_eV": 2.87, "below_conduction_band_eV": 3.46}], "formation_energy_with_fermi_level_at_valence_band_top_eV": {"+2": 1.72, "+1": 1.84, "0": 3.06, "-1": 5.93, "-2": 12.8, "-3": 18.82}, "formation_energy_with_fermi_level_in_mid_gap_eV": 2.77, "growth_for_these_energies": {"favours_the_defect": "most", "chemical_potentials_from_elements_at_0_K_eV": {"Cu": 0.0, "Be": -1.78}, "in_equilibrium_with": ["N₂ gas at 1000 K and 1 bar", "solid Cu₂P from Alexandria"]}, "unpaired_electrons": {"+2": 1, "+1": 2, "0": 1, "-1": 0}, "capture_of_a_carrier": {"charge_before": 0, "captures": "electron", "zero_phonon_line_eV": 3.46, "relaxation_energy_eV": 0.62, "mean_phonon_energy_meV": 99, "huang_rhys_factor": 6.2, "classical_barrier_to_nonradiative_capture_eV": 3.27, "emission_peak_if_radiative_eV": 2.84, "emission_width_at_300_K_eV": 0.59}}, "structure": {"cell": {"a": 8.428, "b": 4.873, "c": 4.564}, "sites": [["Be", "8b", 0.1714, 0.1613, 0], ["P", "4a", 0, 0.3236, 0.484], ["N", "4a", 0, 0.3509, 0.8554], ["N", "8b", 0.16, 0.1733, 0.3794]], "relaxed_in": "r²SCAN", "starting_structure": "a calculated one, made by putting other elements into a structure from the Materials Project or the Crystallography Open Database and relaxing it with the learned potential PET-OMat"}, "ground_state": {"method": "r²SCAN", "program": "our DFT code", "energy_above_hull_meV_per_atom": 0, "magnetic_order": "none"}, "notes_on_the_results": {"notes": ["Aligned by the mean electrostatic potential, HSE06's valence-band top lies 0.71 eV below r²SCAN's, and its conduction-band bottom 0.08 eV above r²SCAN's, whose gap is 5.53 eV with the supercell's settings. Unless it is said below, a deep level stays put while those edges move, so its depth changes by that edge's shift.", "At a charge of −1, it has 4 N at 1.92 to 2.02 Å, where Be had 4 N at 1.72 to 1.84 Å. At a charge of 0, with one unpaired electron and 63% of the atoms' spin on one Cu, it has 4 N at 1.89 to 2.03 Å, where Be had 4 N at 1.72 to 1.84 Å. At a charge of +1, with two unpaired electrons and 44% of the atoms' spin on one Cu, it has 4 N at 1.87 to 1.96 Å, where Be had 4 N at 1.72 to 1.84 Å. At a charge of +2, with one unpaired electron and 64% of the atoms' spin on one Cu and two N, it has 4 N at 1.89 to 1.95 Å, where Be had 4 N at 1.72 to 1.84 Å.", "At a charge of −3 it or the atoms near it can rearrange, but the best such structure that was found misses being stable by 0.23 eV where it comes nearest: it has 4 N at 1.93 to 2.02 Å, where Be had 4 N at 1.72 to 1.84 Å, and one P atom has moved 0.7 Å off its site.", "At a charge of 0 the defect can capture an electron from the conduction-band bottom, which frees 3.46 eV. The atoms then move, by 1.3 amu^½ Å in mass-weighted distance, and give 0.62 eV to phonons, so the emission peaks at 2.84 eV. Of that relaxation, 0.24 eV is the correction for the cell's size, mostly for the ions' polarisation beyond it. The motion and its forces are only those within the cell. By the forces that set off that motion, the phonons' mean energy is 99 meV, and so the Huang–Rhys factor is 6.2. That makes the band 0.58 eV wide at half its height in the cold, and 0.59 eV at 300 K. The two states' parabolas cross 3.3 eV up, which is the classical barrier to capture without light. Any error in HSE06's gap passes into these energies. Stiff modes rule the phonons' mean energy, so the Huang–Rhys factor is a lower bound. The electron is taken from its band's edge, though by this method it first traps itself in this crystal, by perhaps 0.21 eV, which would lower the zero-phonon line by as much. In our tests in GaN, this method's emission peaks were 0.15 to 0.9 eV too low.", "Where Cu has a partly filled d or f shell, its levels are less sure, since r²SCAN misplaces such a shell. That near the valence-band top, and at so high a charge, (+2/+1) may not lie in the gap at all, given the error of the correction for the cell's size.", "With the Fermi level at the valence-band top, the formation energy is 2.80 eV at a charge of +3. By these runs that charge is never stable, and in a larger cell the defect may not keep it.", "N₂ is taken as no richer than at 1000 K and 1 bar, and all else is at 0 K. With the Fermi level less than 0.40 eV below the conduction-band bottom its energy is below zero, so it would form until it had pushed the Fermi level back.", "The size correction reaches 1.5 eV, so the energy at a charge of −3 is less sure. The level (+2/+1) lies inside r²SCAN's own valence band, and would leave the gap if it moved with that edge to HSE06's. Each charge's spin was chosen at a k-point that splits degenerate levels, and in PBEsol unless another came close there, so a higher one may be the true one. Only the nearest neighbours are listed, so longer bonds may be left out. HSE06 often makes so wide a gap too narrow, by a few tenths of an eV or, in the widest, by over 2 eV, so levels may lie further from one edge or both than is given, and one just inside the true gap may be missed. The edges' error also passes into the formation energies of charged states, and of those with a shallow or localised carrier."]}, "run_times": {"this_property": ["Our DFT code, r²SCAN single point (12 atoms, 90 k-points): 3 s on 4 vCPUs (AMD EPYC 9R45).", "Our DFT code, HSE06 single point with band energies (12 atoms, 64 k-points, bands at 4 k-points): 15 s on 16 vCPUs (AMD EPYC).", "Our DFT code, r²SCAN single point with band energies (12 atoms, 216 k-points, bands at 4 k-points): 4 s on 4 vCPUs (AMD EPYC 9R45).", "Our DFT code, r²SCAN DFPT Γ-point phonons, permittivity and Born charges with their ground state (12 atoms, 90 k-points, further k-points of its own for the field's response): 14 s on 16 vCPUs (AMD EPYC).", "pydefect, finite-size charge corrections, 37 runs: 2 s each on 4 vCPUs (Intel Xeon), summing to 74 s.", "Its runs, timed or not, include those on the perfect crystal, and any on an element, but not those behind its hull of competing phases."]}}